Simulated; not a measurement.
{"what": "Modifying a surface, as before an etch: added N, on bare Mo(110)", "coverage": "9 N atoms in the cell, which is 10.7 per nm², or 3/4 for each (1×1) cell of the unreconstructed face", "series": "The coverage changes, through 1, 3, 4, 6, 9 and 12 in the cell.", "method": "Plane-wave PAW DFT in our DFT code, with a smooth cutoff centred on 570 eV, a shifted 4×4 mesh, a dipole correction, and Gaussian smearing of 0.2 eV, extrapolated to zero. Slabs and gases were relaxed in r²SCAN+rVV10. RPBE and rev-vdW-DF2 are single points on the r²SCAN+rVV10 structures and lattice, and of those only rev-vdW-DF2 has dispersion. The cell keeps the untreated lattice, so a modified layer can be strained. Energies have no zero-point, thermal or spin–orbit terms, and none is a barrier. Each slab's energy had a search for lower electronic states, spin-polarised ones included. Each gas is the lowest of a few shapes, in each functional's own lowest spin, which needn't be the measured ground state.", "starting_surface": "Mo₆₀, over 83.9 Å². The slab was cut from the bulk crystal, with 5 atomic layers. The lowest 2 are held at the bulk's places.", "search": "Basin hopping with short anneals, on the learned potentials PET-MAD-XS and PET-MAD-S (1.6), which have no spin, tried 9,941 structures, with the added atoms on the surface, in its bonds and beneath it. From the lowest, 400 more were tried on another learned potential. The lowest structures on like materials and at a lower coverage (repeated at other sites) were also tried here, first on a learned potential. The structure shown was missed by this coverage's own search, and made from the lowest on a material with other elements of the same groups. The surface's own atoms could move, but none was added or lost. A structure didn't count if a molecule had come off, if two like added atoms had bonded, if one lay among the held atoms, or if it stood over 6 Å above the starting top. DFT calculated 21 of them and relaxed 11, with PET-MAD-S choosing the optimiser's steps. DFT ranked them without spin, apart from the few that had a search for lower states, and then tried 15 of the others again with spin. The lowest in this cell needn't be the real surface's form, nor one that it can reach.", "known_errors": "This kind's check against measurements passed for structures, and missed for energies and levels. In r²SCAN+rVV10, 25 bond lengths of adatoms on metals, Si and Ge were off by a mean 1.3% (0.03 Å), and the commonest site was right in all 30 layers, though for I on Ni(100) the lowest structure was a rebuilt one, and not the measured overlayer. It overbound H, O, Cl and I on metals by a mean 12% of the bond to the free atom (0.41 eV in 14 cases, against a mark of 8%), and by 28% in the four with a halogen. On those 14, rev-vdW-DF2 erred by 12% and RPBE by 5%. They take the lowest calculated coverage, which can be below the measured one. In r²SCAN+rVV10, eight changes of a work function, ionisation energy or electron affinity were off by a mean 38% (0.51 eV, against a mark of 25%), and 11 of 12 measured signs were right. The largest error was 87% (2.6 eV), for O on diamond, where the search found a rebuilt layer that the real surface needn't have. Against nine measured enthalpies of reactions among main-group gases, the bare electronic energies were off by a mean 2% (0.16 eV) in r²SCAN+rVV10, 8% in RPBE, 5% in rev-vdW-DF2 and 2% in HSE06. Against four of tungsten's fluorides, which also lack spin–orbit coupling, r²SCAN+rVV10 overbound by a mean 7% (0.9 eV). Removal energies haven't been checked against measurements, and aren't etch rates. They can jump by several eV between coverages, with how well the hole heals. Of about 1,600 whose remaining atoms another calculation also reached, a fifth were over 10% lower with the rest in its lowest known form. RPBE's removal energies can be far below the others'. In one test each on Si, TiN and HfO₂, relaxing the slabs in RPBE at its own volume raised them by 1, 5 and 19% (up to 0.65 eV), which closed under a fifth of that difference. A second search, twice as hard and from another seed, ended over 0.05 eV a cell above or below the first in 3 of 78 plain overlayers, and in 33 of 76 rebuilt layers. Those 33 differed by a median 3% of the mean reaction energy (0.04 eV), and four by over 10%. On the same structures and one k-point, VASP differed from our DFT code by a mean 0.7% in both 173 reaction energies (0.01 eV) and 100 removal energies (0.03 eV). Lower structures can still have been missed. A rebuilt layer's shift of levels depends on the structure that its search ended in, which all the methods share. In 76 such layers a second search moved it by a mean 22% (0.24 eV) in r²SCAN+rVV10, and by up to 2 eV, with a change of sign. It moved 78 plain overlayers' shifts by a mean 4%, and seven of those by 0.05 to 0.5 eV. We relaxed two coverages of F on this face again in r²SCAN+rVV10, on a slab with two more free layers. That moved their mean energies from F₂ by under 1%, and their changes of the work function by at most 0.07 eV (3%).", "lowest_structure_in_r²SCAN+rVV10": "Back bonds broken in the cell: 7. Added atoms that lie beneath a neighbour: 4. Atoms other than H, N, O, S and halogens that lie over 1.2 Å from the starting places that they best match: 2 Mo (up to 4.6 Å; 1 lifted by over 1.5 Å, and at most 2.2). New bonds among the surface's own atoms: 2 Mo–Mo.", "reaction_energies_eV (negative is downhill)": [{"reaction": "1/2 N₂(g) → N(surface)", "mean_from_the_starting_surface": {"r²SCAN+rVV10": -1.69, "RPBE": -1.14, "rev-vdW-DF2": -1.59}, "methods_on_its_sign": "they agree", "mean_from_6_to_9_in_the_cell": {"r²SCAN+rVV10": -1.23, "RPBE": -0.78, "rev-vdW-DF2": -1.24}}, {"reaction": "N(g) → N(surface)", "mean_from_the_starting_surface": {"r²SCAN+rVV10": -6.48, "RPBE": -6.19, "rev-vdW-DF2": -6.75}, "methods_on_its_sign": "they agree"}, {"reaction": "NH₃(g) → N(surface) + 3/2 H₂(g)", "mean_from_the_starting_surface": {"r²SCAN+rVV10": -0.69, "RPBE": -0.33, "rev-vdW-DF2": -0.75}, "methods_on_its_sign": "they agree"}], "taking_off_an_atom": {"about": "The energy to take one atom of the surface into the gas, alone or with ligands from within 5 Å. PET-MAD-S ranked up to 12 unlike atoms that have enough within that reach, mostly with only their own and the nearest others, and DFT relaxed what the easiest of those left behind. That had no further search, so each value is an upper bound on its reaction's energy in this cell. A lone atom was taken from a modified site. Bonds and moves are net changes, since a like atom can drop into the hole. Only these products were tried.", "from_this_surface": [{"leaves_as": "Mo(g)", "its_unpaired_electrons_in_r²SCAN+rVV10": 6, "energy_eV": {"r²SCAN+rVV10": 7.03, "RPBE": 6.49, "rev-vdW-DF2": 7.75}, "methods_on_the_sign": "they agree", "bonds_cut": {"Mo–Mo": 7, "Mo–N": 2}, "atoms_tried": 12, "largest_move_of_the_rest_Å": 0.46, "with_the_rest_in_its_lowest_known_form": {"about": "Another calculation reached a lower structure of the remaining atoms, by taking Mo off the surface with added N (9 in the cell), in another structure of that surface. Getting there from this one may take several hops, which weren't calculated.", "energy_eV": {"r²SCAN+rVV10": 6.38, "RPBE": 6.67, "rev-vdW-DF2": 7.22}}}], "from_the_starting_surface": [{"leaves_as": "Mo(g)", "its_unpaired_electrons_in_r²SCAN+rVV10": 6, "energy_eV": {"r²SCAN+rVV10": 7.62, "RPBE": 7.07, "rev-vdW-DF2": 8.24}, "methods_on_the_sign": "they agree", "bonds_cut": {"Mo–Mo": 6}, "atoms_tried": 1, "largest_move_of_the_rest_Å": 0.08}]}, "the_modified_layer": {"about": "All in r²SCAN+rVV10, as means over each group. For the surface's own atoms, two numbers are the values before and after the modification. Bonds are judged by distance. A back bond joins two of the starting surface's atoms, other than H and terminal groups, and counts as broken once it's 25% longer or another atom has gone into it. ICOHP (more negative for a stronger covalent bond, and not a bond energy) and the bond order ICOBI come from our DFT code's own, still provisional projection, and compare only between bonds of the same elements. Bader's charges are left out where their basins are in doubt. Löwdin's depend on the projection, and show only trends.", "added_atoms": [{"atoms": "3 N, bonded to 4 Mo, with at least one of those over 0.6 Å above it", "height_over_those_Å": 0.58, "Bader_charge_e": -1.36, "Löwdin_charge_e": -0.69, "N–Mo": {"length_Å": 2.053, "range_Å": [1.94, 2.17], "ICOHP_eV": -4.42, "ICOBI": 0.65}}, {"atoms": "2 N, bonded to 4 Mo", "height_over_those_Å": 0.69, "Bader_charge_e": -1.36, "Löwdin_charge_e": -0.72, "N–Mo": {"length_Å": 2.08, "range_Å": [1.96, 2.28], "ICOHP_eV": -4.25, "ICOBI": 0.62}}, {"atoms": "2 N, bonded to 3 Mo", "height_over_those_Å": 1.01, "Bader_charge_e": -1.24, "Löwdin_charge_e": -0.64, "N–Mo": {"length_Å": 1.969, "range_Å": [1.9, 2.1], "ICOHP_eV": -5.54, "ICOBI": 0.83}}, {"atoms": "1 N, bonded to 2 Mo", "height_over_those_Å": 1.17, "Bader_charge_e": -1.17, "Löwdin_charge_e": -0.64, "N–Mo": {"length_Å": 1.873, "range_Å": [1.83, 1.92], "ICOHP_eV": -7.53, "ICOBI": 1.24}}, {"atoms": "1 N, bonded to 5 Mo, with at least one of those over 0.6 Å above it", "height_over_those_Å": 0.26, "Bader_charge_e": -1.5, "Löwdin_charge_e": -0.71, "N–Mo": {"length_Å": 2.064, "range_Å": [1.98, 2.22], "ICOHP_eV": -4.0, "ICOBI": 0.53}}], "lowest_and_highest_added_atom_over_the_starting_top_Å": [0.07, 2.93], "mean_distance_to_the_nearest_like_added_atom_Å": {"N": 3.01}, "the_surface's_atoms": [{"atoms": "3 Mo, bonded to 1 N of the added atoms", "rise_Å": 0.03, "Bader_charge_e": [0.07, 0.29], "change_of_Löwdin_charge_e": 0.08, "back_bonds_an_atom": {"before": 8.0, "kept": 6.7, "broken": 1.3, "new": {"Mo": 2.0}}, "kept_back_bonds": {"to": "Mo", "length_Å": [2.717, 2.765], "ICOHP_eV": [-2.0, -1.89], "ICOBI": [0.481, 0.463]}}, {"atoms": "7 Mo, bonded to 2 N of the added atoms", "rise_Å": 0.03, "Bader_charge_e": [-0.07, 0.69], "change_of_Löwdin_charge_e": 0.39, "back_bonds_an_atom": {"before": 6.0, "kept": 5.7, "broken": 0.3, "new": {"Mo": 1.3}}, "kept_back_bonds": {"to": "Mo", "length_Å": [2.694, 2.788], "ICOHP_eV": [-2.27, -1.65], "ICOBI": [0.628, 0.421]}}, {"atoms": "3 Mo, bonded to 3 N of the added atoms", "rise_Å": 0.17, "Bader_charge_e": [-0.07, 1.0], "change_of_Löwdin_charge_e": 0.56, "back_bonds_an_atom": {"before": 6.0, "kept": 5.7, "broken": 0.3, "new": {"Mo": 2.3}}, "kept_back_bonds": {"to": "Mo", "length_Å": [2.693, 2.852], "ICOHP_eV": [-2.27, -1.4], "ICOBI": [0.628, 0.337]}}, {"atoms": "1 lifted Mo, bonded to 3 N of the added atoms", "rise_Å": 2.16, "Bader_charge_e": [-0.07, 1.42], "change_of_Löwdin_charge_e": 0.85, "back_bonds_an_atom": {"before": 6.0, "kept": 1.0, "broken": 5.0, "new": {"Mo": 3.0}}, "kept_back_bonds": {"to": "Mo", "length_Å": [2.724, 2.64], "ICOHP_eV": [-2.22, -1.8], "ICOBI": [0.602, 0.571]}}, {"atoms": "1 Mo, bonded to 4 N of the added atoms", "rise_Å": 1.34, "Bader_charge_e": [-0.07, 1.63], "change_of_Löwdin_charge_e": 0.9, "back_bonds_an_atom": {"before": 6.0, "kept": 4.0, "broken": 2.0, "new": {"Mo": 1.0}}, "kept_back_bonds": {"to": "Mo", "length_Å": [2.723, 2.827], "ICOHP_eV": [-2.23, -0.98], "ICOBI": [0.603, 0.277]}}], "broken_back_bonds_in_the_cell": 7}, "levels_eV": {"work_function_before_and_after": {"r²SCAN+rVV10": [4.66, 4.66], "RPBE": [4.38, 4.45], "rev-vdW-DF2": [4.78, 4.87]}, "its_change": {"r²SCAN+rVV10": 0.0, "RPBE": 0.06, "rev-vdW-DF2": 0.09}}, "other_structures": {"others_that_r²SCAN+rVV10_relaxed_to_within_0.01_to_0.2_eV_a_cell": 0, "some_with_other_sites_or_bonds (which needn't be the next lowest)": [{"r²SCAN+rVV10_energy_above_this_one_eV_a_cell": 0.54, "added_atoms": "4 N bonded to 3 Mo; 2 N bonded to 5 Mo; 1 N bonded to 4 Mo; 1 N bonded to 4 Mo, with at least one of those over 0.6 Å above it; 1 N bonded to 5 Mo, with at least one of those over 0.6 Å above it. Broken bonds of the surface's own: 4."}, {"r²SCAN+rVV10_energy_above_this_one_eV_a_cell": 1.87, "added_atoms": "6 N bonded to 3 Mo; 2 N bonded to 5 Mo; 1 N bonded to 4 Mo. Broken bonds of the surface's own: 0. New ones: 1."}]}, "structure": {"about": "Relaxed in r²SCAN+rVV10, in Cartesian Å, and without its 36 deepest atoms.", "cell": [[10.428, 0.0, 0.0], [-3.792, 8.044, 0.0], [0.0, 0.0, 28.0]], "added": ["N 7.98 5.19 13.73", "N -0.01 3.27 12.21", "N 7.72 2.05 12.19", "N 6.64 8.00 12.01", "N 4.95 0.90 11.91", "N 3.57 7.02 11.87", "N -1.44 6.68 10.94", "N 3.35 4.05 10.88", "N 6.10 5.31 10.88"], "others": ["Mo 8.65 3.56 12.97", "Mo 7.54 5.99 12.15", "Mo 6.75 0.78 10.98", "Mo 9.48 1.76 10.98", "Mo 5.22 7.08 10.94", "Mo 1.51 3.23 10.94", "Mo 0.34 7.56 10.89", "Mo -0.74 4.79 10.84", "Mo 7.09 3.62 10.84", "Mo 1.44 0.51 10.79", "Mo 2.48 5.88 10.79", "Mo 4.23 2.29 10.74", "Mo 6.14 5.38 8.72", "Mo -1.45 6.70 8.72", "Mo 0.48 2.67 8.70", "Mo 8.07 1.29 8.70", "Mo 3.33 4.08 8.69", "Mo 8.52 3.97 8.68", "Mo 2.90 1.36 8.67", "Mo 1.43 8.01 8.65", "Mo 0.92 5.34 8.65", "Mo 5.72 2.65 8.63", "Mo 0.01 0.01 8.62", "Mo 3.77 6.71 8.60"]}, "run_times": ["r²SCAN+rVV10 relaxation of the starting surface in our DFT code, with other functionals' single points (60 atoms): 2,404 s on 16 vCPUs (AMD EPYC).", "r²SCAN+rVV10 relaxations of a gas in our DFT code, with other functionals' single points, 5 runs (1 to 4 atoms): 29 to 924 s each on 8 vCPUs (AMD EPYC, Intel Xeon).", "relaxations with the treatment undone, on the learned potential PET-MAD-S (1.6): 13 s on 32 vCPUs (AMD EPYC 9755).", "r²SCAN+rVV10 relaxations of the surfaces that products leave behind, in our DFT code, with other functionals' single points, 2 runs (59 to 68 atoms): 1,392 to 2,027 s each on 32 vCPUs (AMD EPYC, AMD EPYC 9755).", "basin hopping on the learned potentials PET-MAD-XS and PET-MAD-S (1.6), 2 runs (69 atoms): 668 to 913 s each on 16 vCPUs (AMD EPYC, Intel Xeon).", "random changes to structures, with no calculation, 2 runs: 5 to 6 s each on 4 vCPUs (Intel Xeon).", "relaxations with a learned potential, and not DFT, 4 runs (69 atoms): 1 to 25 s each on one shared H100.", "r²SCAN+rVV10 relaxations of a coverage's candidates in our DFT code, with other functionals' single points, 3 runs (69 atoms): 1,935 to 15,915 s each on 32 vCPUs (AMD EPYC 9755, Intel Xeon)."]}